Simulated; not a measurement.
{"formula": "ZrMoB2", "space_group": "Amm2", "property": "Bader charges", "method": {"name": "r²SCAN, with Bader's analysis of the density", "program": "our DFT code", "known_error": "In our tests on over 100 crystals, our DFT code's and VASP's mean charges of an element differed by 0.01 e in the median, and by about 0.3 e at most, in perchlorates, where our DFT code's match a calculation with all the electrons."}, "notes": ["Sites are numbered by element in the order of the structure's list, and are given only where an element's atoms differ by 0.05 e or more.", "A Bader charge is not an oxidation state: in a salt it's usually smaller, and in an alloy it also counts how the atoms share the space.", "Our own script averages the atoms' charges, and gives any maximum of the density on a bond between two like atoms of a non-metal or metalloid to those atoms.", "Electrons between the atoms, as in an electride, count as an atom's unless the density has a maximum there."], "values": {"mean_charges_e": {"Zr": 1.57, "Mo": 0.34, "B": -0.96}, "charges_of_unlike_sites_e": {"B1": -0.87, "B2": -1.04}, "mean_basin_volumes_Å3": {"Zr": 12.2, "Mo": 15.3, "B": 9.7}}, "structure": {"cell": {"a": 3.176, "b": 3.282, "c": 8.997}, "sites": [["Zr", "2a", 0, 0, 0], ["Mo", "2b", 0.5, 0, 0.2876], ["B", "2a", 0, 0, 0.7103], ["B", "2b", 0.5, 0, 0.6062]], "relaxed_in": "r²SCAN", "starting_structure": "a calculated one from the Alexandria database"}, "ground_state": {"method": "r²SCAN", "program": "our DFT code", "energy_above_hull_meV_per_atom": 80, "magnetic_order": "none"}, "run_times": {"this_property": ["Our DFT code, r²SCAN single point with Bader charges (4 atoms, 4,500 k-points): 15 s on 4 vCPUs (AMD EPYC)."]}}